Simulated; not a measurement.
{"formula": "SrLa2Ta2N6", "space_group": "I4/mmm", "property": "surface energy and band edges", "of": {"face": "(1 0 3)", "termination": "N, with La at 0.94 Å and N at 1.75 Å beneath it as cut"}, "method": {"name": "r²SCAN on a slab, with HSE06 for the band edges that are marked so", "program": "dft", "known_error": "In our tests on ten faces, ionisation energies were on average 0.4 eV off in HSE06 and 0.8 in r²SCAN, and up to 1.1 and 1.7 too low (MgO), and seven faces' affinities 0.3 and 0.4 eV off on average, and up to 0.9 and 1.2; the surface energy is untested."}, "notes": ["Those differ slightly, which adds to the error of any difference between the runs, and can by itself fail a check.", "The cut isn't flat, but goes round some atoms.", "The cut breaks 12.4 La–N (2.74 to 2.91 Å), 12.4 Sr–N (2.74 Å) and 4.1 Ta–N (2.06 Å) bonds per nm², for the two new faces together.", "The slab is bare and stoichiometric. A learned potential (PET-OMat) chose its cut and starting positions, from which r²SCAN relaxed it, with its middle held. A reconstruction may have been missed.", "The values leave out spin–orbit coupling."], "caution": "The crystal's structure or ground state is in some doubt; see the notes after the results.", "values": {"surface_energy_J_per_m2": 1.18, "ionisation_energy_eV": 3.06, "electron_affinity_eV": 2.71, "ionisation_energy_hse06_eV": 3.42, "electron_affinity_hse06_eV": 2.58, "gap_at_face_eV": 0.35, "tensile_surface_stress_averaged_over_directions_N_per_m": 0.3, "outer_atoms_move_out_from_slab_middle_A": {"N": -0.44}}, "structure": {"cell": {"a": 4.079, "c": 20.369}, "sites": [["Sr", "2a", 0, 0, 0], ["La", "4e", 0, 0, 0.1794], ["Ta", "4e", 0, 0, 0.3957], ["N", "4e", 0, 0, 0.3021], ["N", "8g", 0, 0.5, 0.0895]], "relaxed_in": "r²SCAN", "starting_structure": "a calculated one, made by putting other elements into a structure from the Materials Project or the Crystallography Open Database and relaxing it with the learned potential PET-OMat", "slab": {"atoms": 55, "thickness_A": 17.5, "surface_cell": {"a": 4.08, "b": 12.05, "gamma": 99.7}}}, "ground_state": {"method": "r²SCAN", "program": "dft", "energy_above_hull_meV_per_atom": 0, "magnetic_order": "none"}, "notes_on_the_results": {"notes": ["The remaining notes are on the crystal's structure and ground state.", "In r²SCAN, a gap as narrow as this crystal's is often half the real one, or less."]}, "run_times": {"this_property": ["The learned potential PET-OMat, first guess at the structure, which DFT may not use (11 atoms): 15 s on 4 vCPUs (AMD EPYC).", "The learned potential PET-OMat, screening and relaxations of candidate slabs, 3 runs (at most 128 atoms): from 86 s (1 face) to 5.1 min (13 faces) on 16 vCPUs, summing to 8.1 min.", "r²SCAN relaxation in a fixed cell, 3 runs (18 k-points, cell with vacuum): from 23 s (33 atoms, 7 steps) to 48 s (44 atoms, 6 steps) on 16 vCPUs, summing to 1.8 min.", "r²SCAN relaxation in a fixed cell (44 atoms, 45 k-points, cell with vacuum, 2 steps): 4 s on one H100 GPU.", "r²SCAN single point, 6 runs: from 21 s (11 atoms, 189 k-points) to 1.9 min (22 atoms, 686 k-points) on 4 vCPUs, summing to 5.5 min.", "r²SCAN relaxation in a fixed cell, 5 runs (cell with vacuum): from 31 s (33 atoms, 12 k-points, 7 steps) to 2.1 min (66 atoms, 45 k-points, 5 steps) on 16 vCPUs, summing to 5.4 min.", "r²SCAN single point, 4 runs (cell with vacuum): from 22 s to 40 s (both of those: 55 atoms, 21 k-points) on 16 vCPUs (AMD EPYC), summing to 2.1 min.", "r²SCAN single point, 3 runs (8 k-points, cell with vacuum): from 28 s to 46 s (both of those: 33 atoms) on 4 vCPUs (AMD EPYC), summing to 1.9 min.", "r²SCAN single point with band energies, 3 runs (cell with vacuum): from 69 s to 82 s (both of those: 55 atoms, 21 k-points, bands at 24 k-points) on 16 vCPUs (AMD EPYC), summing to 3.9 min.", "r²SCAN single point with band energies (11 atoms, 147 k-points, bands at 1 k-point): 8 s on 4 vCPUs (AMD EPYC).", "HSE06 single point with band energies (11 atoms, 147 k-points, bands at 2 k-points): 21 s on 16 vCPUs (AMD EPYC).", "HSE06 single point (11 atoms, 147 k-points): 32 s on 16 vCPUs (AMD EPYC).", "HSE06 single point, 4 runs (cell with vacuum): from 69 s (33 atoms, 8 k-points) to 1.8 min (44 atoms, 8 k-points) on 16 vCPUs (AMD EPYC), summing to 5.9 min.", "r²SCAN single point, 3 runs (cell with vacuum): from 22 s (44 atoms, 15 k-points) to 4.5 min (66 atoms, 98 k-points) on 16 vCPUs (AMD EPYC), summing to 6.5 min.", "r²SCAN single point with band energies (66 atoms, 98 k-points, bands at 26 k-points, cell with vacuum): 7.2 min on 16 vCPUs (AMD EPYC).", "Together these used 12 vCPU-hours and 4 s of an H100.", "These runs were for 4 cuts of its faces together."]}}